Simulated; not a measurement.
{"formula": "Nb4FeBi2", "space_group": "I4/mcm", "property": "electric field gradients and quadrupole couplings", "method": {"name": "r²SCAN", "program": "dft", "known_error": "In our tests on 74 crystals, none a known magnet or with a U, 83 quadrupole couplings lay typically 10% from the measured ones, but small ones can be far off, and in four salts with nearly degenerate d orbitals Fe's Mössbauer splittings were mostly 1.6 to 3 times too large."}, "notes": ["The gradients are for atoms at rest. Vzz is the tensor's principal value of largest size. A coupling is the size of eQVzz/h, for the isotope's tabulated quadrupole moment Q (Stone, IAEA, INDC(NDS)-0833, 2021, and for Bi arXiv:2503.19488). The gradients are calculated with harder PAW data than usual, which can change the gradients at elements other than Bi by about a tenth.", "Spin–orbit coupling is left out, which can move the gradients at and beside Bi. In our tests it moved some heavy elements' by next to nothing, and Bi's in Bi₂Se₃ by over half.", "The gradients are those of the magnetic state, whose order, uneven filling of the orbitals or slight distortion can give a site a gradient or an asymmetry that the structure's symmetry forbids. Where it makes a site's atoms differ, the largest is given. An NQR line leaves out the hyperfine field of that order, which would split it.", "The remaining notes are on the crystal's structure and ground state.", "r²SCAN puts the magnetic metals Cr, Fe and Co too low in energy beside many of their compounds, so one that has been made can seem unstable, most of all where that element is among its competing phases.", "r²SCAN can give a metal moments that are too large, or that the real one lacks, and can choose the wrong order."], "caution": "Some of these results are doubtful; see the notes after them.", "values": {"sites": {"Nb": {"Vzz_1e21_V_per_m2": 7.04, "asymmetry": 0.77, "isotope": "93Nb", "quadrupole_coupling_size_MHz": 54.5, "highest_NQR_line_MHz": 8.63}, "Fe": {"Vzz_1e21_V_per_m2": -1.18, "asymmetry": 0.0}, "Bi": {"Vzz_1e21_V_per_m2": -5.82, "asymmetry": 0.75, "Vzz_axis": "at right angles to c (towards a neighbouring Nb)", "isotope": "209Bi", "quadrupole_coupling_size_MHz": 59.4, "highest_NQR_line_MHz": 9.43}}}, "structure": {"cell": {"a": 10.742, "c": 4.901}, "sites": [["Nb", "16k", 0.0844, 0.1993, 0], ["Fe", "4a", 0, 0, 0.25], ["Bi", "8h", 0.1398, 0.6398, 0]], "relaxed_in": "r²SCAN", "starting_structure": "a calculated one, made by putting other elements into a structure from the Materials Project or the Crystallography Open Database and relaxing it with the learned potential PET-OMat"}, "ground_state": {"method": "r²SCAN", "program": "dft", "energy_above_hull_meV_per_atom": 29, "magnetic_order": "antiferromagnetic"}, "notes_on_the_results": {"notes": ["By Löwdin's projections, Bi's p orbital along the axis of Vzz holds 1.16 electrons, and the two across it 1.19 each on average. These counts move charge from anions to cations, so they compare only between sites with like neighbours, and to about 0.03 electron. In our tests an imbalance of under 0.2 electron followed the gradient poorly.", "At Nb and Fe, a coarser mesh of k-points may change the gradient by up to a quarter, or by 0.04 × 10²¹ V/m² where it is small."]}, "run_times": {"this_property": ["r²SCAN single point with electric field gradients, 2 runs (14 atoms, spin-polarised, 800 eV cutoff): 2.0 min (320 k-points) and 3.7 min (648 k-points) on 16 vCPUs (AMD EPYC).", "r²SCAN single point (14 atoms, 320 k-points, spin-polarised): 68 s on 16 vCPUs (AMD EPYC).", "Together these used 1.8 vCPU-hours."]}}